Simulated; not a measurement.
{"formula": "CaRu2Ge2", "space_group": "I4/mmm", "property": "shifts of the vibrations at Γ with pressure", "method": {"name": "harmonic modes at Γ, from force constants by perturbation theory in r²SCAN, in cells with 2% less and more volume, with the shape and atoms relaxed", "program": "The DFT code, with our own scripts for the modes and their slopes", "known_error": "In our only test on a metal, Sb, the slope was nearly twice the measured one, while in 14 insulators without moments, half of 62 measured slopes, all under 10 cm⁻¹ per GPa, were met within 0.4."}, "notes": ["A Grüneisen parameter is −d ln ν/d ln V, and a slope is that times the frequency over the bulk modulus, both at zero pressure and 0 K.", "In our tests, two codes' Grüneisen parameters differed by up to 0.15 for lines above 170 cm⁻¹, and mostly by up to 0.4 for those from 90 to 150, and none under 90 was compared. For a line near 90 cm⁻¹ that pressure softens fast, they were −5.9 and −4.4.", "In our tests on 20 non-magnetic metals in r²SCAN, 1.5 times the k-points along each axis changed the highest line's Grüneisen parameter by 3% or less in 18, and by 10 and 14% in the other two.", "The k-points can move a metal's low modes far: in our tests a denser mesh raised one by half in one metal, and made a large imaginary one real in another."], "caution": "Some of these results are doubtful; see the notes after them.", "values": {"highest_mode_slope_cm-1_per_GPa": 2.8, "highest_mode_gruneisen_parameter": 1.1, "least_gruneisen_parameter_of_modes_from_50_cm-1": -0.1, "modes": [{"frequency_cm-1": 130, "symmetry": "Eg", "allowed_in": "Raman", "gruneisen_parameter": -0.1, "slope_cm-1_per_GPa": -0.1, "kinetic_energy_and_motion": "Ru 52%, Ge 48%"}, {"frequency_cm-1": 144, "symmetry": "Eu", "allowed_in": "infrared", "gruneisen_parameter": 2.4, "slope_cm-1_per_GPa": 3.1, "kinetic_energy_and_motion": "Ca 88%"}, {"frequency_cm-1": 154, "symmetry": "A2u", "allowed_in": "infrared", "gruneisen_parameter": 2.4, "slope_cm-1_per_GPa": 3.2, "kinetic_energy_and_motion": "Ca 89%"}, {"frequency_cm-1": 180, "symmetry": "B1g", "allowed_in": "Raman", "gruneisen_parameter": 1.42, "slope_cm-1_per_GPa": 2.3, "kinetic_energy_and_motion": "Ru 100%"}, {"frequency_cm-1": 216, "symmetry": "A1g", "allowed_in": "Raman", "gruneisen_parameter": 3.1, "slope_cm-1_per_GPa": 6.0, "kinetic_energy_and_motion": "Ge 100%"}, {"frequency_cm-1": 246, "symmetry": "A2u", "allowed_in": "infrared", "gruneisen_parameter": 1.19, "slope_cm-1_per_GPa": 2.6, "kinetic_energy_and_motion": "Ge 56%, Ru 43%; stretches Ru–Ge"}, {"frequency_cm-1": 275, "symmetry": "Eu", "allowed_in": "infrared", "gruneisen_parameter": 1.09, "slope_cm-1_per_GPa": 2.7, "kinetic_energy_and_motion": "Ge 61%, Ru 37%; stretches Ru–Ge"}, {"frequency_cm-1": 285, "symmetry": "Eg", "allowed_in": "Raman", "gruneisen_parameter": 1.1, "slope_cm-1_per_GPa": 2.8, "kinetic_energy_and_motion": "Ge 52%, Ru 48%; stretches Ru–Ge"}], "bulk_modulus_GPa": 112, "percent_change_of_axes_for_1_percent_of_volume": {"a": 0.28, "c": 0.43}}, "structure": {"cell": {"a": 4.259, "c": 9.948}, "sites": [["Ca", "2a", 0, 0, 0], ["Ru", "4d", 0, 0.5, 0.25], ["Ge", "4e", 0, 0, 0.3662]], "relaxed_in": "r²SCAN", "starting_structure": "a calculated one from the Materials Project"}, "ground_state": {"method": "r²SCAN", "program": "dft", "energy_above_hull_meV_per_atom": 0, "magnetic_order": "none"}, "notes_on_the_results": {"notes": ["If it's really a metal, free electrons largely hide the infrared lines.", "A separate calculation of its harmonic spectrum, by frozen waves, found no imaginary mode at its own wavevectors.", "The remaining notes are on the crystal's structure and ground state.", "Learned potentials relaxed some other structures of this formula and put them higher, and DFT didn't calculate them, so one may still be lower."]}, "run_times": {"this_property": ["r²SCAN relaxation in a fixed cell, 7 runs (5 atoms, 972 k-points): from 13 s (2 steps) to 19 s (3 steps) on 4 vCPUs (AMD EPYC), summing to 1.8 min.", "r²SCAN DFPT Γ-point phonons with their ground state, 3 runs (5 atoms, 972 k-points): 2.0 to 2.1 min each on 16 vCPUs (AMD EPYC), summing to 6.2 min.", "Together these used 1.8 vCPU-hours."]}}